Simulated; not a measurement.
{"formula": "V2Se3S", "space_group": "P-6m2", "property": "orbital make-up of the electronic states", "method": {"name": "r²SCAN+rVV10, with Löwdin's projections of the states", "program": "our DFT code", "known_error": "In our tests on 61 crystals, our DFT code and VASP agreed within 0.05 eV on a centre and 1 point on a share nine times in ten, but another choice of orbitals often changes a share by 10 to 60% of itself, and typically moves a centre by 0.1 eV, or by 0.3 for an early metal's d and 0.7 for a metal's p."}, "notes": ["Our DFT code projects the states on free atoms' orbitals, made orthogonal by Löwdin's method, and our own script averages over energy, so counts and shares are approximate.", "A shell's centre is the mean energy of the middle 80% of its filled states, over all its element's atoms, and its marks are the means around their 10% and 90% points. Its count includes its share of the bonds, so a formally empty shell has one too.", "Energies are from the Fermi level, and states are counted down to −17 eV. A shell may have gaps between its marks, so its centre is a mean and needn't be a level. Weight in a distant band can pull a mark far out, and the centre too.", "Densities of states are of both spins, and are converged to about 5%, except beside narrow peaks and in dips. Those at the Fermi level are averaged over about 0.1 eV, so beside a steep edge they take in its tail.", "The rest of the states lies in shells that aren't named, such as most elements' outer s, or in no orbital, as between the atoms. Most metals' empty p shells aren't projected on, so their neighbours' counts and shares take in part of that weight.", "These states are calculated without spin–orbit coupling, which would split Se 4p.", "The remaining notes are on the crystal's structure and ground state.", "r²SCAN+rVV10 can give a metal moments that are too large, or that the real one lacks, and can choose the wrong order."], "caution": "The crystal's structure or ground state is in some doubt; see the notes after the results.", "structure": {"cell": {"a": 3.295, "c": 25.325}, "sites": [["V", "1a", 0, 0, 0], ["V", "1b", 0, 0, 0.5], ["V", "2h", "1/3", "2/3", 0.2452], ["Se", "2g", 0, 0, 0.1824], ["Se", "2g", 0, 0, 0.3081], ["Se", "2h", "1/3", "2/3", 0.4371], ["S", "2h", "1/3", "2/3", 0.0574]], "relaxed_in": "r²SCAN+rVV10", "starting_structure": "a calculated one from the Alexandria database"}, "values": {"filled_shells": {"V 3d": {"electrons_per_atom": 3.8, "centre_eV": -2.22, "lower_mark_eV": -5.9, "upper_mark_eV": -0.6}, "Se 4p": {"electrons_per_atom": 4.4, "centre_eV": -2.92, "lower_mark_eV": -5.1, "upper_mark_eV": -1.0}, "S 3p": {"electrons_per_atom": 4.4, "centre_eV": -3.33, "lower_mark_eV": -5.3, "upper_mark_eV": -1.3}}, "states_at_the_fermi_level_per_eV_per_atom": 0.07, "mean_states_per_eV_per_atom_in_ranges_from_the_fermi_level": {"−1.5 to 0 eV": 0.79, "−0.3 to 0 eV": 0.17, "0 to 0.3 eV": 0.11, "0 to 1.5 eV": 0.55}, "shares_at_the_fermi_level_percent": {"V 3d": 65, "Se 4p": 22, "S 3p": 9, "the rest": 4}, "states_at_the_fermi_level_per_eV_per_atom_of_its_element": {"V 3d": 0.14, "Se 4p": 0.031, "S 3p": 0.038}}, "ground_state": {"method": "r²SCAN+rVV10", "program": "our DFT code", "energy_above_hull_meV_per_atom": 32, "magnetic_order": "ferrimagnetic", "kind_of_order_is_decided_in_this_method": false}, "notes_on_the_results": {"notes": ["Within 1.5 eV of the Fermi level the density of states, per eV and atom and averaged over about 0.1 eV, is highest (1.44) at −1.35 eV. It stays above half of that from −1.73 to −0.63 eV, which reaches beyond those 1.5 eV. Within 1.5 eV of the Fermi level it is lowest (0.062) at +0.10 eV.", "The remaining notes are on the crystal's structure and ground state.", "The magnetic order is undecided, since the lowest states are too close to rank with confidence. Its opposed V moments are equal, as in an antiferromagnet, and it counts as ferrimagnetic only because no symmetry relates their sites.", "The V ions lie on a symmetry axis and, by a rough count from the net moment, may have their d level partly filled, and no run started from a Jahn–Teller distortion that alternates from ion to ion. So r²SCAN+rVV10 could have missed a gap that needs such a distortion, or an order of the orbitals or charges.", "The ground state's bands, in r²SCAN+rVV10, touch or overlap only slightly, and that functional can close a real gap."]}, "run_times": {"this_property": ["Our DFT code, r²SCAN+rVV10 single point with density of states (12 atoms, 432 k-points, 1,587-point k-mesh for the density of states, spin-polarised): 84 s on 16 vCPUs (AMD EPYC)."]}}